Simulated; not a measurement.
{"formula": "CaPt2SnSb", "space_group": "P2_1/m", "property": "Mössbauer parameters", "of": {"nucleus": "119Sn"}, "method": {"name": "r²SCAN", "program": "dft", "known_error": "In our tests its isomer shifts missed 27 measured ones by 0.12 mm/s on average, and its splittings were typically a quarter off, and too large for tin(II)."}, "notes": ["The parameters are for atoms at rest. Velocities are for the γ ray of 23.87 keV. The splitting has the sign of eQVzz, for the excited level's tabulated quadrupole moment Q of −132 mb (Stone, IAEA, INDC(NDS)-0833, 2021).", "The isomer shift is against CaSnO₃ or SnO₂, from the density at the nucleus by a straight line that is fitted to the measured shifts of 27 sites. How well it ranks similar crystals hasn't been tested.", "Spin–orbit coupling is left out, which can move the gradients at and beside Pt, Sn and Sb. In our tests it moved some heavy elements' by next to nothing, and Bi's in Bi₂Se₃ by over half."], "structure": {"cell": {"a": 4.63, "b": 4.536, "c": 10.666, "beta": 93.24}, "sites": [["Ca", "2e", 0.2401, 0.25, 0.2405], ["Pt", "2e", 0.2695, 0.25, 0.6311], ["Pt", "2e", 0.81, 0.25, 0.0035], ["Sn", "2e", 0.7528, 0.25, 0.5026], ["Sb", "2e", 0.2941, 0.25, 0.875]], "relaxed_in": "r²SCAN", "starting_structure": "a calculated one from the Open Quantum Materials Database"}, "values": {"sites": {"Sn": {"isomer_shift_mm_per_s": 1.63, "quadrupole_splitting_mm_per_s": 0.72, "Vzz_1e21_V_per_m2": -8.62, "asymmetry": 0.18, "Vzz_axis": "at 58° to its shortest bond (to Pt)"}}}, "ground_state": {"method": "r²SCAN", "program": "dft", "energy_above_hull_meV_per_atom": 79, "magnetic_order": "none"}, "notes_on_the_results": {"notes": ["By Löwdin's projections, Sn's valence shell holds 1.41 s and 2.83 p electrons, of which the p orbital along the axis of Vzz holds 1.08 electrons, and the two across it 0.87 each on average. These counts move charge from anions to cations, so they compare only between sites with like neighbours, and to about 0.03 electron. In our tests such counts followed large changes of a gradient, but not always those of about 10%. In a few test crystals an s electron was worth about +3.6 mm/s of shift, and a p electron −0.4."]}, "run_times": {"this_property": ["r²SCAN single point with electric field gradients, 2 runs (10 atoms): 13 s (864 k-points) and 45 s (1,872 k-points) on 16 vCPUs.", "r²SCAN single point (10 atoms, 432 k-points): 9 s on 16 vCPUs (AMD EPYC).", "Together these used 18 vCPU-minutes."]}}